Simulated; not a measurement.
{"formula": "YCu2F6", "space_group": "C2/m", "property": "magnetic moments under pressure", "method": {"name": "r²SCAN, from cells of slightly less and more volume with the shape and atoms relaxed, at 0 K", "program": "dft", "known_error": "In our tests of r²SCAN on three strongly magnetic metals, the net moment's fall with pressure was within 12% of the measured one in two of them, but three times too small in YFe₂, and in 29 crystals whose d ln m/d ln V was 1 or more, another meta-GGA found no magnetic order in half, and typically differed by a factor of two in the rest."}, "notes": ["The remaining notes are on the crystal's structure and ground state.", "Without a U, r²SCAN can turn an insulating oxide or halide with moments into a metal.", "r²SCAN can give a metal moments that are too large, or that the real one lacks, and can choose the wrong order."], "caution": "Some of these results are doubtful; see the notes after them.", "values": {"log_moment_slope_with_log_volume": 0.06, "hydrostatic_bulk_modulus_GPa": 59.9}, "structure": {"cell": {"a": 10.804, "b": 3.926, "c": 7.133, "beta": 126.32}, "sites": [["Y", "2a", 0, 0, 0], ["Cu", "4i", 0.1815, 0, 0.6327], ["F", "4i", -0.0009, 0, 0.3069], ["F", "4i", 0.2585, 0, 0.3312], ["F", "4i", 0.3717, 0, 0.9571]], "relaxed_in": "r²SCAN", "starting_structure": "a calculated one from the Alexandria database"}, "ground_state": {"method": "r²SCAN", "program": "dft", "energy_above_hull_meV_per_atom": 120, "magnetic_order": "ferromagnetic", "kind_of_order_is_decided_in_this_method": false}, "notes_on_the_results": {"notes": ["With 2% less and more volume (steps of 0.02 in ln V), and the shape and atoms relaxed, in the same magnetic order, the pressure changes by +1.26 and −1.14 GPa, which is a bulk modulus of 59.9 GPa. Each 1% of volume changes a by 0.69%, b by 0.27% and c by 0.34%, and the angles too.", "The integral of the spin density's size, which is 0.12 μB per atom, changes by −0.10% when squeezed and by +0.12% when stretched, so d ln m/d ln V is 0.06. The net moment doesn't change.", "Its elastic constants didn't settle whether the structure is mechanically stable, and these results are for it with its symmetry kept.", "The remaining notes are on the crystal's structure and ground state.", "The magnetic order is undecided, since the lowest states are too close to rank with confidence."]}, "run_times": {"this_property": ["r²SCAN relaxation in a fixed cell, 7 runs (9 atoms, 756 k-points, spin-polarised): from 14 s (3 steps) to 52 s (5 steps) on 16 vCPUs, summing to 3.0 min."]}}